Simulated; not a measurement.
{"formula": "Rb3MoO4", "space_group": "Pmn2_1", "property": "relaxed structure and formation energy", "method": {"name": "r²SCAN+U+rVV10 (U = 2.7 eV on Mo)", "program": "dft", "known_error": "On oxides and halides with a U in our tests, it missed measured formation enthalpies by 0.03 eV per atom and volumes by 2% on average. Its competing phases and elements may have used any of our builds. Put on one zero, their energies agreed within 0.13 meV per atom in nine of ten, but about one magnetic run in fifty ended in another state."}, "notes": ["DFT took every step of the relaxation. No distortion of lower symmetry was looked for, except any that an order of spins or orbitals brings, so the crystal may be unstable against one.", "The hull is built from a list of measured and predicted phases of these elements, in the same method. Most of those were relaxed by a learned potential and then loosely by DFT, which in a few left the potential's cell as it was.", "The energies of the metals with a U, and of O₂, F₂ and Cl₂, each have a shift that is fitted to measured formation enthalpies.", "A label such as Rb1 counts that element's sites, in the structure's order.", "The formation energy is relative to bcc Rb, Mo's fitted energy and O₂'s fitted energy.", "Our list of phases has no other structure of this formula, so none was compared.", "Its gap is called direct or indirect in the zone of the magnetic cell, which is twice as large as the crystal's primitive cell and folds its bands.", "r²SCAN+U+rVV10 can choose the wrong magnetic order, or give one to a crystal that really has none.", "A U can give moments to a compound with one d electron that really has none, as it does the metal SrVO₃, and VO₂, whose ions really pair."], "caution": "Some of these results are doubtful; see the notes after them.", "values": {"formation_energy_eV_per_atom": -1.926, "energy_above_hull_meV_per_atom": 21, "band_gap_eV": 1.28, "gap_is_direct": false, "least_direct_gap_eV": 1.3, "density_g_per_cm3": 4.11, "volume_Å3_per_atom": 21.04, "magnetic_order": "antiferromagnetic", "kind_of_order_is_decided_in_this_method": false, "net_moment_μB_per_formula_unit": 0.0, "dimensions_of_bonding": 3, "is_polar": true, "nearest_neighbours_Å": {"Mo–O": 1.83, "Rb–O": 2.69}, "neighbours": {"Rb1": "4 O (1 at 2.69, 2 at 2.79 and 1 at 2.83 Å) [RbO₄, with angles of 71, 92, 95 and 169°]", "Rb2": "8 O at 2.78 to 3.52 Å and 1 Mo at 3.43 Å", "Mo": "4 O (2 at 1.83 and 2 at 1.84 Å) [MoO₄ tetrahedron, angles 102 to 130°]", "O1": "1 Mo at 1.84 Å and 5 Rb (1 at 2.69, 2 at 2.88 and 2 at 3.10 Å)", "O2": "1 Mo at 1.84 Å and 5 Rb (2 at 2.80, 1 at 2.83 and 2 at 3.23 Å)", "O3": "1 Mo at 1.83 Å and 5 Rb at 2.78 to 3.52 Å"}, "shortest_distances_of_other_pairs_Å": {"Rb–Rb": 3.66}, "lowest_mixture_of_other_formulas": [{"formula": "Rb4MoO5", "space_group": "P-1", "share_of_atoms": 0.833, "formation_energy_eV_per_atom": -1.956, "structure_is_by_analogy": true}, {"formula": "Rb2MoO4", "space_group": "C2/m", "share_of_atoms": 0.146, "formation_energy_eV_per_atom": -2.178, "structure_is_from": "the Materials Project"}, {"formula": "Mo", "share_of_atoms": 0.021}], "energy_above_that_mixture_meV_per_atom": 21, "lower_form_from_a_second_start": {"space_group": "P2_1", "cell": {"a": 6.176, "b": 6.403, "c": 8.581, "beta": 94.96}, "sites": [["Rb", "2a", 0.1937, 0, 0.4927], ["Rb", "2a", 0.2123, 0.9239, 0.9931], ["Rb", "2a", 0.3048, 0.477, 0.2963], ["Mo", "2a", 0.2512, 0.4379, 0.7704], ["O", "2a", 0.0449, 0.2303, 0.7551], ["O", "2a", 0.1566, 0.6997, 0.7085], ["O", "2a", 0.3149, 0.4649, 0.9816], ["O", "2a", 0.4371, 0.3504, 0.627]]}}, "structure": {"cell": {"a": 8.891, "b": 6.043, "c": 6.264}, "sites": [["Rb", "2a", 0, 0.3119, 0], ["Rb", "4b", 0.2543, 0.2026, 0.4855], ["Mo", "2a", 0, 0.7768, 0.5021], ["O", "2a", 0, -0.0356, 0.7326], ["O", "2a", 0, 0.9157, 0.2415], ["O", "4b", 0.1871, 0.6508, 0.5232]], "relaxed_in": "r²SCAN+U+rVV10 (U = 2.7 eV on Mo)", "before_relaxation": {"source": "a calculated one from the Alexandria database", "space_group": "Pmn2_1", "cell": {"a": 8.632, "b": 7.147, "c": 6.506}, "sites": [["Rb", "2a", 0, 0.1363, 0], ["Rb", "4b", 0.2398, 0.3262, 0.489], ["Mo", "2a", 0, 0.8184, 0.4757], ["O", "2a", 0, 0.0678, 0.5676], ["O", "2a", 0, 0.7811, 0.1904], ["O", "4b", 0.1887, 0.7142, 0.5623]]}}, "notes_on_the_results": {"notes": ["A second start reached a lower form with another magnetic state, so the kind of order isn't decided.", "The crystal's relaxation moved far from the starting structure.", "Started from a learned potential's guess instead, DFT relaxes the crystal into another form, with space group P2_1 and 21.13 Å³ per atom, which is 6 meV per atom lower, and which the energy above the hull doesn't count. That form is ferromagnetic, with moments of up to 0.41 μB within atomic spheres.", "Neighbours in that form: Rb1 has 6 O at 2.69 to 3.02 Å. Rb2 has 7 O at 2.83 to 3.52 Å [1 more O at 3.78 Å]. Rb3 has 5 O at 2.71 to 3.35 Å [1 more O at 3.77 Å]. Mo has 4 O (1 at 1.83 and 3 at 1.84 Å) [MoO₄ tetrahedron, angles 102 to 127°]. O1 has 1 Mo at 1.84 Å and 5 Rb at 2.71 to 3.05 Å. O2 has 1 Mo at 1.84 Å and 4 Rb (3 at 2.69 to 2.94 and 1 at 3.35 Å). O3 has 1 Mo at 1.83 Å and 5 Rb at 2.71 to 3.52 Å. O4 has 1 Mo at 1.84 Å and 4 Rb at 2.75 to 3.00 Å. The shortest Rb–Mo distance is 3.42 Å and Rb–Rb 3.45 Å.", "The other values and the later notes are of the crystal, and not of that form.", "The lowest calculated mixture of competing phases rests on the fitted energy of Mo, with which that metal's compounds are usually off by 0.1 eV for each of its atoms, and seldom by over 0.3. Alloys and other metal-rich compounds of Mo are left out in r²SCAN+U+rVV10, and one of them might lower the mixture.", "Occupations of the d shells' natural orbitals, out of 1 for each spin, with U = 2.7 eV on Mo: Mo, majority 0.94, 0.40, 0.39, 0.37 × 2 and minority 0.38, 0.36 × 2, 0.35, 0.28.", "The electrons with a U may settle in several states, and this is the lowest that a search found in this cell.", "The gap in r²SCAN+U+rVV10 may be too narrow, but a U on Mo or W can also open a gap in a crystal that is really a metal."]}, "run_times": {"relaxation_and_ground_state": ["The learned potential PET-MAD, first guess at the structure, which DFT may not use (16 atoms): 11 s on 4 vCPUs (AMD EPYC).", "r²SCAN+U+rVV10 single point, 18 runs (16 atoms): from 13 s (24 k-points, light settings) to 51 s (24 k-points, spin-polarised, light settings) on 4 vCPUs (Intel Xeon), summing to 8.8 min.", "r²SCAN+U+rVV10 single point, 28 runs (spin-polarised): from 10 s (16 atoms, 64 k-points, light settings) to 68 s (32 atoms, 54 k-points) on 16 vCPUs, summing to 11 min.", "r²SCAN+U+rVV10 search for the lowest filling of the orbitals, 5 runs (spin-polarised, light settings): from 37 s to 8.6 min (both of those: 16 atoms, 8 k-points) on 4 vCPUs (Intel Xeon), summing to 18 min.", "r²SCAN+U+rVV10 relaxation, 6 runs (16 atoms, spin-polarised): from 18 s (36 k-points, 3 steps) to 3.4 min (96 k-points, 21 steps) on 16 vCPUs (Intel Xeon), summing to 6.3 min.", "r²SCAN+U+rVV10 single point with band energies, 2 runs (32 atoms, 54 k-points, spin-polarised): 1.8 min (bands at 25 k-points) and 1.8 min (bands at 54 k-points) on 16 vCPUs (Intel Xeon).", "Together these used 7.4 vCPU-hours."]}}